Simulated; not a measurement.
{"formula": "Li2CaUSe4", "space_group": "P2/m", "property": "refractive index and optical absorption", "method": {"name": "r²SCAN by independent particles, moved to HSE06's gap, without excitons, local fields, phonons or spin–orbit coupling", "program": "dft", "known_error": "We have no test on magnets, and in our tests on 54 other crystals with direct gaps over 1.2 eV, it missed the refractive index measured below the gap by 3% on average."}, "notes": ["Spin–orbit coupling, which is left out, splits a partly filled f shell, and may change the gap and this spectrum markedly.", "The onsets share the error of HSE06's gap. We have no test on such magnets, and in our tests on four magnetic dioxides of actinides HSE06 missed the measured gap by 0.3 eV on average.", "The remaining notes are on the crystal's structure and ground state.", "A partly filled 5f shell has several states in r²SCAN, and a calculation can end in one that is up to 0.1 eV per atom above the lowest, with another gap and another ranking of the magnetic orders.", "The ground state's moments on uranium are the spins alone, without the orbital moments that spin–orbit coupling brings. The real moments on uranium, and their order, may be quite different, or they may vanish.", "r²SCAN puts the filled 5f levels of uranium too high and the empty ones too low, so the real gap may be much wider than r²SCAN's.", "r²SCAN can choose the wrong magnetic order, or give one to a crystal that really has none."], "caution": "Some of these results are doubtful; see the notes after them.", "values": {"refractive_index_at_long_wavelengths": 2.31, "electronic_permittivity": 5.34, "refractive_index_at_589_nm": 2.44, "refractive_index_at_589_nm_by_polarisation": {"at 40° from a": 2.3, "at 20° from c": 2.49, "along b": 2.52}, "birefringence_at_long_wavelengths": 0.142, "birefringence_at_589_nm": 0.212, "abbe_number": null, "onset_of_direct_absorption_at_1_per_μm_eV": 2.71, "onset_above_band_gap_eV": 0.43, "onset_of_direct_absorption_at_10_per_μm_eV": 3.25, "direct_absorption_at_589_nm_per_μm": 0, "efficiency_of_an_ideal_solar_cell_0.5_μm_thick_by_direct_absorption_percent": 7.5}, "structure": {"cell": {"a": 6.86, "b": 4.152, "c": 7.112, "beta": 109.73}, "sites": [["Li", "1a", 0, 0, 0], ["Li", "1f", 0, 0.5, 0.5], ["Ca", "1e", 0.5, 0.5, 0], ["U", "1g", 0.5, 0, 0.5], ["Se", "2m", 0.2495, 0, 0.7374], ["Se", "2n", 0.2448, 0.5, 0.256]], "relaxed_in": "r²SCAN", "starting_structure": "a calculated one from the Alexandria database"}, "ground_state": {"method": "r²SCAN", "program": "dft", "energy_above_hull_meV_per_atom": 17, "magnetic_order": "antiferromagnetic"}, "notes_on_the_results": {"notes": ["Every transition is moved up by 1.84 eV, which makes the least direct gap 2.51 eV, as in HSE06. The band gap in HSE06 is 2.28 eV, and without phonons nothing is absorbed between the two.", "The transition across r²SCAN's least direct gap is forbidden or nearly so: its Kane energy 2|p|²/m is under 0.01 eV. The first transition at that point whose mean Kane energy is 1 eV or more lies 3.05 eV higher.", "Some polarisation reaches 1 per μm at 2.68 eV, and at 3.63 eV all of them do, a spread of 0.95 eV. The first polarisation lies at 5° from c and the last at 5° from a, 60° apart.", "Up to 10 eV, the mean ε₂, smoothed by 0.1 eV, has peaks of 2.4 at 3.4 eV, 5.8 at 6.5 eV and 8.9 at 8.5 eV.", "The mean index rises by 0.1418 from 656 to 486 nm, for an Abbe number of 10.1, which doesn't count, since the crystal absorbs at or near those wavelengths.", "Sunlight (AM1.5G) offers 9.2 mA/cm² above the band gap of 2.28 eV, of which a film 500 nm thick on a mirror, with no reflection at its front, absorbs 4.2 by direct transitions. With only the radiative loss of a perfect absorber with that gap, a film's efficiency would be 7.5%. That is as uncertain as the absorption near the edge.", "The shift exceeds the gap that it corrects, so the strength of the absorption near the edge is uncertain. Where that absorption is strong, the index is uncertain too, even at long wavelengths. In a magnet one shift for all transitions is crude, and those within an ion's own shell, which colour many such crystals, are missing. With uranium, spin–orbit coupling could lower the edge by anything from almost nothing to about 1.2 eV, and no value from this spectrum is corrected for that. If p, d or f levels of uranium form a band edge, spin–orbit coupling mixes them, which can brighten a weak or forbidden transition, though not one that parity forbids, and can shrink the spread between polarisations. r²SCAN misplaces the f levels of uranium, so the transitions from or to them are unreliable."]}, "run_times": {"this_property": ["HSE06 single point with band energies, 2 runs (16 atoms, 18 k-points, bands at 7 k-points, spin-polarised): 16 to 32 min each on 16 vCPUs (Intel Xeon).", "PBEsol+U single point, 2 runs (16 atoms, 8 k-points, spin-polarised): 15 s to 3.1 min each on 4 vCPUs (Intel Xeon).", "PBEsol+U search for the lowest filling of the orbitals (16 atoms, 8 k-points, spin-polarised, light settings): 9.7 min on 4 vCPUs (Intel Xeon).", "r²SCAN single point with independent-particle optics, 2 runs (16 atoms, 120 k-points, spin-polarised): 7.6 min (1 k-point for the optics, 58 empty bands) and 35 min (105 empty bands, k·p interpolation between the k-points) on 16 vCPUs (Intel Xeon).", "Together these used 25 vCPU-hours."]}}